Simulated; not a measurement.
{"formula": "La4SbTeS2", "space_group": "Imma", "property": "band gap", "method": {"name": "HSE06, without phonons or spin–orbit coupling, but for the values that name the coupling", "program": "dft", "known_error": "In our tests HSE06 closed several narrow gaps, of up to 0.3 eV, and an optical one of 0.75 eV. A zero can also be false where the real crystal has a lower symmetry."}, "notes": ["The calculation keeps the crystal's symmetry, so it could miss a gap that needs orbitals or charges to order, or atoms to pair."], "values": {"band_gap_eV": 0.0, "band_gap_with_spin_orbit_eV": 0.0}, "structure": {"cell": {"a": 8.687, "b": 8.798, "c": 12.373}, "sites": [["La", "8h", 0, 0.0233, 0.7418], ["La", "8i", 0.2336, 0.25, 0.5115], ["Sb", "4a", 0, 0, 0], ["Te", "4c", 0.25, 0.25, 0.25], ["S", "4b", 0, 0, 0.5], ["S", "4d", 0.25, 0.25, 0.75]], "relaxed_in": "r²SCAN+rVV10", "starting_structure": "a calculated one from the Alexandria database"}, "ground_state": {"method": "r²SCAN+rVV10", "program": "dft", "energy_above_hull_meV_per_atom": 41, "band_gap_eV": 0.0, "band_gap_with_spin_orbit_eV": 0.0, "magnetic_order": "none"}, "notes_on_the_results": {"notes": ["When HSE06 is made self-consistent with spin–orbit coupling, there is still no gap."]}, "run_times": {"this_property": ["HSE06 single point with band energies (16 atoms, 3×3×3 k-mesh, bands at 11 k-points): 30 s on 16 vCPUs (AMD EPYC).", "r²SCAN+SOC single point with band energies (16 atoms, 72 k-points, with a search for the band edges over many further k-points): 28 s on 16 vCPUs (AMD EPYC).", "HSE06+SOC single point with band energies (16 atoms, 3×3×3 k-mesh, bands at 3 k-points): 8.6 min on 16 vCPUs (Intel Xeon).", "r²SCAN single point (16 atoms, 3×3×3 k-mesh): 13 s on 4 vCPUs (Intel Xeon).", "r²SCAN single point (16 atoms, 192 k-points): 16 s on 16 vCPUs (Intel Xeon).", "r²SCAN single point with band energies (16 atoms, 5×5×5 k-mesh, bands at 95 k-points): 77 s on 16 vCPUs (Intel Xeon).", "Together these used 3.0 vCPU-hours."]}}